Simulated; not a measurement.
{"formula": "Ba2SrCo2O6", "space_group": "R-3m", "property": "band gap and magnetic moments under pressure", "method": {"name": "r²SCAN+U (U = 2.3 eV on Co), from cells of slightly less and more volume with the shape and atoms relaxed, at 0 K", "program": "dft", "known_error": "In our tests of r²SCAN on nine mostly stiff crystals without moments, the gap's dE/d ln V was on average 1.0 eV from the measured one and its dE/dP 7 meV per GPa, though a soft crystal's error per GPa can be many times that, and those tests say nothing of a magnet's slopes."}, "notes": ["The remaining notes are on the crystal's structure and ground state.", "In our tests on oxides, the gap in r²SCAN with a U missed measured ones by 0.5 eV on average, and was about as often too wide as too narrow.", "r²SCAN+U can choose the wrong magnetic order, or give one to a crystal that really has none."], "caution": "Some of these results are doubtful; see the notes after them.", "values": {"gap_slope_with_pressure_meV_per_GPa": -18.2, "gap_slope_with_log_volume_eV": 1.06, "least_direct_gap_slope_with_log_volume_eV": 1.08, "log_moment_slope_with_log_volume": 0.02, "hydrostatic_bulk_modulus_GPa": 58.5}, "structure": {"cell": {"a": 6.043, "c": 18.739}, "sites": [["Ba", "6c", 0, 0, 0.205], ["Sr", "3a", 0, 0, 0], ["Co", "6c", 0, 0, 0.4224], ["O", "18h", 0.1652, 0.8348, 0.0937]], "relaxed_in": "r²SCAN+U (U = 2.3 eV on Co)", "starting_structure": "a calculated one from the Alexandria database"}, "ground_state": {"method": "r²SCAN+U", "program": "dft", "energy_above_hull_meV_per_atom": 80, "band_gap_eV": 2.33, "magnetic_order": "antiferromagnetic"}, "notes_on_the_results": {"notes": ["With 2% less and more volume (steps of 0.02 in ln V), and the shape and atoms relaxed, in the same magnetic order, the pressure changes by +1.22 and −1.12 GPa, which is a bulk modulus of 58.5 GPa. Each 1% of volume changes a by 0.22% and c by 0.55%.", "The r²SCAN+U gap changes by −22 meV when squeezed and by +21 meV when stretched, so dE/d ln V is 1.06 eV and dE/dP is −18.2 meV per GPa.", "The gap stays direct, so the least direct gap has nearly the same slope.", "The integral of the spin density's size, which is 0.76 μB per atom, changes by −0.05% when squeezed and by +0.04% when stretched, so d ln m/d ln V is 0.02.", "A small strain leads to a lower energy, so the structure may be unstable, and these results are for it with its symmetry kept."]}, "run_times": {"this_property": ["r²SCAN+U relaxation in a fixed cell, 7 runs (22 atoms, 90 k-points, spin-polarised): from 24 s (1 step) to 49 s (5 steps) on 16 vCPUs (AMD EPYC), summing to 4.6 min.", "r²SCAN+U single point with band energies, 3 runs (22 atoms, 90 k-points, spin-polarised): from 28 s to 42 s (both of those: bands at 38 k-points) on 16 vCPUs (AMD EPYC), summing to 1.9 min.", "Together these used 1.7 vCPU-hours."]}}